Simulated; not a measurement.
{"formula": "PbZnBP2O9", "space_group": "P-1", "property": "Bader charges", "method": {"name": "r²SCAN, with Bader's analysis of the density", "program": "our DFT code", "known_error": "In our tests on over 100 crystals, our DFT code's and VASP's mean charges of an element differed by 0.01 e in the median, and by about 0.3 e at most, in perchlorates, where our DFT code's match a calculation with all the electrons."}, "notes": ["Sites are numbered by element in the order of the structure's list, and are given only where an element's atoms differ by 0.05 e or more.", "A Bader charge is not an oxidation state: in a salt it's usually smaller, and in an alloy it also counts how the atoms share the space.", "Our own script averages the atoms' charges, and gives any maximum of the density on a bond between two like atoms of a non-metal or metalloid to those atoms.", "The values leave out spin–orbit coupling.", "The remaining notes are on the crystal's structure and ground state.", "Where the moments lie on non-metals, the gap in r²SCAN can be far narrower than a hybrid functional's.", "r²SCAN can choose the wrong magnetic order, or give one to a crystal that really has none."], "caution": "The crystal's structure or ground state is in some doubt; see the notes after the results.", "values": {"mean_charges_e": {"Pb": 1.55, "Zn": 1.46, "B": 2.45, "P": 3.88, "O": -1.47}, "charges_of_unlike_sites_e": {"O1": -1.52, "O2": -1.52, "O3": -0.86, "O4": -1.59, "O5": -1.51, "O6": -1.61, "O7": -1.53, "O8": -1.57, "O9": -1.53}, "mean_basin_volumes_Å3": {"Pb": 21.6, "Zn": 9.0, "B": 1.1, "P": 2.7, "O": 14.6}}, "structure": {"cell": {"a": 5.245, "b": 8, "c": 8.216, "alpha": 89.66, "beta": 78.99, "gamma": 88.76}, "sites": [["Pb", "2i", 0.2451, 0.3101, 0.0861], ["Zn", "2i", 0.2204, 0.8149, 0.1962], ["B", "2i", 0.3741, 0.7403, 0.5448], ["P", "2i", 0.2717, 0.9385, 0.8156], ["P", "2i", 0.293, 0.4325, 0.7031], ["O", "2i", 0.0143, 0.0323, 0.1932], ["O", "2i", 0.0423, 0.3699, 0.8092], ["O", "2i", 0.1988, 0.8074, 0.4421], ["O", "2i", 0.2202, 0.6111, 0.6451], ["O", "2i", 0.2913, 0.7938, 0.9388], ["O", "2i", 0.3765, 0.3266, 0.5447], ["O", "2i", 0.4017, 0.0964, 0.8574], ["O", "2i", 0.4361, 0.8768, 0.6453], ["O", "2i", 0.4954, 0.5618, 0.1926]], "relaxed_in": "r²SCAN", "starting_structure": "a calculated one from the Materials Project"}, "ground_state": {"method": "r²SCAN", "program": "our DFT code", "energy_above_hull_meV_per_atom": 90, "magnetic_order": "ferromagnetic", "kind_of_order_is_decided_in_this_method": false}, "notes_on_the_results": {"notes": ["The remaining notes are on the crystal's structure and ground state.", "The magnetic order is undecided, since the lowest states are too close to rank with confidence.", "The gap depends on the order: in r²SCAN and on the same k-points, another state, with opposed spins and no net moment, has a gap that is 0.07 eV wider."]}, "run_times": {"this_property": ["Our DFT code, r²SCAN single point with Bader charges (28 atoms, 128 k-points, spin-polarised): 70 s on 16 vCPUs (AMD EPYC)."]}}